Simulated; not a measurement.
{"formula": "RhPd2AuIn4", "space_group": "R-3m", "property": "orbital make-up of the electronic states", "method": {"name": "r²SCAN, with Löwdin's projections of the states", "program": "our DFT code", "known_error": "In our tests on 61 crystals, our DFT code and VASP agreed within 0.05 eV on a centre and 1 point on a share nine times in ten, but another choice of orbitals often changes a share by 10 to 60% of itself, and typically moves a centre by 0.1 eV, or by 0.3 for an early metal's d and 0.7 for a metal's p."}, "notes": ["Our DFT code projects the states on free atoms' orbitals, made orthogonal by Löwdin's method, and our own script averages over energy, so counts and shares are approximate.", "A shell's centre is the mean energy of the middle 80% of its filled states, over all its element's atoms, and its marks are the means around their 10% and 90% points. Its count includes its share of the bonds, so a formally empty shell has one too.", "Energies are from the Fermi level, and states are counted down to −12 eV, or −17 for In 5s and In 5p. A shell may have gaps between its marks, so its centre is a mean and needn't be a level. Weight in a distant band can pull a mark far out, and the centre too.", "Densities of states are of both spins, and are converged to about 5%, except beside narrow peaks and in dips. Those at the Fermi level are averaged over about 0.1 eV, so beside a steep edge they take in its tail.", "The rest of the states lies in shells that aren't named, such as most elements' outer s, or in no orbital, as between the atoms. Most metals' empty p shells aren't projected on, so their neighbours' counts and shares take in part of that weight.", "These states are calculated without spin–orbit coupling, which would split Au 5d and In 5p."], "structure": {"cell": {"a": 4.622, "c": 23.036}, "sites": [["Rh", "3a", 0, 0, 0], ["Pd", "6c", 0, 0, 0.2514], ["Au", "3b", 0, 0, 0.5], ["In", "6c", 0, 0, 0.1213], ["In", "6c", 0, 0, 0.3715]], "relaxed_in": "r²SCAN", "starting_structure": "a calculated one from the Alexandria database"}, "values": {"filled_shells": {"Rh 4d": {"electrons_per_atom": 8.6, "centre_eV": -2.33, "lower_mark_eV": -4.2, "upper_mark_eV": -1.0}, "Pd 4d": {"electrons_per_atom": 9.4, "centre_eV": -3.33, "lower_mark_eV": -5.0, "upper_mark_eV": -1.9}, "Au 5d": {"electrons_per_atom": 9.6, "centre_eV": -5.4, "lower_mark_eV": -6.6, "upper_mark_eV": -3.7}, "In 5s": {"electrons_per_atom": 1.0, "centre_eV": -6.82, "lower_mark_eV": -9.3, "upper_mark_eV": -2.4}, "In 5p": {"electrons_per_atom": 2.1, "centre_eV": -4.16, "lower_mark_eV": -8.0, "upper_mark_eV": -0.9}}, "states_at_the_fermi_level_per_eV_per_atom": 0.43, "mean_states_per_eV_per_atom_in_ranges_from_the_fermi_level": {"−1.5 to 0 eV": 0.44, "−0.3 to 0 eV": 0.36, "0 to 0.3 eV": 0.4, "0 to 1.5 eV": 0.29}, "shares_at_the_fermi_level_percent": {"In 5p": 35, "Rh 4d": 26, "In 5s": 14, "Pd 4d": 14, "Au 5d": 2, "the rest": 8}, "states_at_the_fermi_level_per_eV_per_atom_of_its_element": {"Rh 4d": 0.89, "Pd 4d": 0.25, "Au 5d": 0.064, "In 5s": 0.13, "In 5p": 0.31}}, "ground_state": {"method": "r²SCAN", "program": "our DFT code", "energy_above_hull_meV_per_atom": 58, "magnetic_order": "none"}, "notes_on_the_results": {"notes": ["Within 1.5 eV of the Fermi level the density of states, per eV and atom and averaged over about 0.1 eV, is highest (0.74) at −1.15 eV. It stays above half of that from −1.43 to −0.78 eV. Within 1.5 eV of the Fermi level it is lowest (0.24) at +0.85 eV."]}, "run_times": {"this_property": ["Our DFT code, r²SCAN single point with density of states (8 atoms, 9×9×9 k-mesh, 17×17×17 k-mesh for the density of states): 20 s on 16 vCPUs (AMD EPYC)."]}}